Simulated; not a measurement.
{"formula": "TlAgTe2", "space_group": "I-4m2", "property": "relaxed structure and ground state", "method": {"name": "optB88-vdW", "program": "VASP 6.6.1", "in_general": "The crystal is relaxed with density functional theory in VASP, a plane-wave PAW code, using optB88-vdW, a nonlocal van der Waals functional, with spin. DFT starts from a learned potential's guess (PET-MAD or PET-OMat) where that lies near the starting structure, and from the starting structure too where the guess goes far. A few collinear magnetic orders are tried wherever a moment survives, and the relaxation keeps the starting symmetry unless such an order lowers it. All this is at 0 K, for perfectly ordered crystals, without zero-point energy, spin–orbit coupling or a Hubbard U. VASP gives the energies, forces and stresses, and our own optimiser moves the atoms and the cell, with the stress corrected for the finite cutoff."}, "caution": "Some of these results are doubtful; see the notes after them.", "values": {"volume_Å3_per_atom": 30.12, "density_g_per_cm3": 7.82, "formation_energy_eV_per_atom": -0.027, "band_gap_eV": 0.0, "magnetic_order": "none"}, "structure": {"cell": {"a": 3.566, "c": 18.953}, "sites": [["Tl", "2a", 0, 0, 0], ["Ag", "2c", 0, 0.5, 0.25], ["Te", "4e", 0, 0, 0.3656]], "relaxed_in": "optB88-vdW", "starting_structure": "a calculated one from the Materials Project", "before_relaxation": {"space_group": "I-4m2", "cell": {"a": 3.569, "c": 19.01}, "sites": [["Tl", "2a", 0, 0, 0], ["Ag", "2c", 0, 0.5, 0.25], ["Te", "4e", 0, 0, 0.3653]]}}, "notes_on_the_results": {"notes": ["Relaxed TlAgTe₂: space group I-4m2, 4 atoms in the primitive cell, 30.12 Å³ per atom, 7.82 g/cm³", "Neighbours: Tl has 4 Tl at 3.57 Å and 8 Te at 3.58 Å. Ag has 4 Te at 2.82 Å and 4 Ag at 3.57 Å. Te has 2 Ag at 2.82 Å (78° apart) and 4 Tl at 3.58 Å.", "Formation energy: −0.027 eV per atom, from hcp Tl (space group P6_3/mmc), fcc Ag (space group Fm-3m) and trigonal Te (space group P3_121).", "Magnetism: no moments. No lower state came from starting with parallel spins.", "Band gap (optB88-vdW): none, so it is a metal. The density of states at the Fermi level, averaged over about 0.1 eV, is 0.41 per eV per atom."], "on_the_method": {"caveats": ["This structure dates from 1964 and is doubtful: its published cell changes greatly when it is relaxed."]}}, "run_times": {"this_calculation": ["The learned potential PET-MAD, first guess at the structure, which DFT may not use (4 atoms): 10 s on 4 vCPUs (AMD EPYC).", "VASP, optB88-vdW single point, 3 runs (4 atoms, light settings): from 22 s (243 k-points) to 31 s (243 k-points, spin-polarised) on 16 vCPUs, summing to 77 s.", "The learned potential PET-OMat, finite-difference Hessian to precondition DFT's relaxation, 2 runs (4 atoms): 6 to 7 s each on 4 vCPUs (AMD EPYC).", "VASP, optB88-vdW relaxation, 2 runs (4 atoms, 4 steps): 2.5 min (243 k-points) and 3.2 min (1,125 k-points) on 16 vCPUs (Intel Xeon).", "VASP, optB88-vdW single point with band energies (4 atoms, 512 k-points, bands at 127 k-points): 82 s on 16 vCPUs (Intel Xeon).", "Together these used 2.2 vCPU-hours."]}}